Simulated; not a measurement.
{"formula": "RbCeAgSe3", "space_group": "Cmcm", "property": "electric field gradients and quadrupole couplings", "method": {"name": "r²SCAN+rVV10", "program": "dft", "known_error": "In our tests on 74 crystals, 83 quadrupole couplings of various elements lay typically 10% from the measured ones, and within 25% four times in five, though small ones can be far off."}, "notes": ["The gradients are for atoms at rest. Vzz is the tensor's principal value of largest size. A coupling is the size of eQVzz/h, for the isotope's tabulated quadrupole moment Q (Stone, IAEA, INDC(NDS)-0833, 2021). A site's number counts its element's sites in the structure's order.", "Spin–orbit coupling is left out, which can move the gradients at and beside Ce. In our tests it moved some heavy elements' by next to nothing, and Bi's in Bi₂Se₃ by over half.", "The remaining notes are on the crystal's structure and ground state.", "r²SCAN leaves the 4f electron of trivalent Ce at the Fermi level, which can make an insulator a metal. A partly filled 4f shell has several states in r²SCAN, and a calculation can end in one that is up to 0.1 eV per atom above the lowest.", "r²SCAN+rVV10 puts Cu's and Ag's filled d levels too high, so such a compound's gap is typically 0.6 to 1.1 eV too narrow, and can close."], "caution": "Some of these results are doubtful; see the notes after them.", "values": {"sites": {"Rb": {"Vzz_1e21_V_per_m2": 1.42, "asymmetry": 0.11, "Vzz_axis": "along a", "isotope": "87Rb", "quadrupole_coupling_size_MHz": 4.58, "highest_NQR_line_MHz": 2.3}, "Ag": {"Vzz_1e21_V_per_m2": -2.67, "asymmetry": 0.39}, "Ce": {"Vzz_1e21_V_per_m2": 6.49, "asymmetry": 0.68}, "Se1": {"Vzz_1e21_V_per_m2": -7.33, "asymmetry": 0.98}, "Se2": {"Vzz_1e21_V_per_m2": 10.2, "asymmetry": 0.01}}}, "structure": {"cell": {"a": 4.269, "b": 14.752, "c": 10.89}, "sites": [["Rb", "4c", 0, 0.2537, 0.25], ["Ag", "4c", 0, 0.5404, 0.25], ["Ce", "4a", 0, 0, 0], ["Se", "4c", 0, 0.9344, 0.25], ["Se", "8f", 0, 0.3725, 0.5432]], "relaxed_in": "r²SCAN+rVV10", "starting_structure": "a guess, made by putting other elements into another crystal's structure, and relaxing or resizing it with learned potentials"}, "ground_state": {"method": "r²SCAN+rVV10", "program": "dft", "energy_above_hull_meV_per_atom": 0, "magnetic_order": "none"}, "notes_on_the_results": {"notes": ["Where the asymmetry is near 1, Vzz's sign and axis say little.", "The remaining notes are on the crystal's structure and ground state.", "Its Ce comes out tetravalent, with no moment, which is doubtful in a compound without N, O, F or Cl: in our tests Ce was trivalent in all 30 such compounds that had a gap and a measured structure, though most of their formulas ask for that. So the real crystal, if it exists, may have moments on Ce, and then a narrower gap or none, whatever the method's usual error."]}, "run_times": {"this_property": ["r²SCAN+rVV10 single point with electric field gradients (12 atoms, 120 k-points): 73 s on 4 vCPUs (AMD EPYC)."]}}